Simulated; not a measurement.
{"formula": "Mg3Rh3Bi", "space_group": "R-3m", "property": "relaxed structure and formation energy", "method": {"name": "r²SCAN", "program": "dft", "known_error": "On alloys and other crystals with few anions or none in our tests, it missed measured formation enthalpies by 0.05 eV per atom and volumes by 1.5% on average. Its competing phases and elements may have used any of our builds. Put on one zero, their energies agreed within 0.13 meV per atom in nine of ten, but about one magnetic run in fifty ended in another state."}, "notes": ["A learned potential took the relaxation's first steps, and DFT finished it. No distortion of lower symmetry was looked for, except any that an order of spins or orbitals brings, so the crystal may be unstable against one.", "The values with spin–orbit coupling rest on a further run, with no atom moved. All the others leave it out. In our tests on four compounds of Pb, formation energies lay 0.12 eV per atom below measured enthalpies on average without the coupling, and 0.03 below with it.", "The hull is built from a list of measured and predicted phases of these elements, in the same method. Most of those were relaxed by a learned potential and then loosely by DFT, which in a few left the potential's cell as it was.", "In our tests the cohesive energies of 22 transition metals missed by 0.4 eV per atom on average, and a compound carries its elements' errors in proportion.", "Without spin–orbit coupling, which lowers free atoms of Tl, Pb, Bi and Po, the cohesive energy is too high.", "The states at the Fermi level are averaged over about 0.1 eV.", "The formation energy is relative to hcp Mg, fcc Rh and rhombohedral Bi.", "Our list of phases has no other structure of this formula, so none was compared."], "structure": {"cell": {"a": 8.907, "c": 5.408}, "sites": [["Mg", "9d", 0.5, 0, 0.5], ["Rh", "9e", 0.5, 0, 0], ["Bi", "3b", 0, 0, 0.5]], "relaxed_in": "r²SCAN", "before_relaxation": {"source": "a calculated one from the Alexandria database", "space_group": "R-3m", "cell": {"a": 8.994, "c": 5.446}, "sites": [["Mg", "9d", 0.5, 0, 0.5], ["Rh", "9e", 0.5, 0, 0], ["Bi", "3b", 0, 0, 0.5]]}}, "values": {"formation_energy_eV_per_atom": -0.423, "energy_above_hull_meV_per_atom": 41, "cohesive_energy_eV_per_atom": 3.81, "band_gap_eV": 0.0, "states_at_fermi_level_per_eV_per_atom": 0.49, "unenhanced_sommerfeld_coefficient_mJ_per_K2_per_mol_of_atoms": 1.16, "density_g_per_cm3": 7.92, "volume_Å3_per_atom": 17.69, "magnetic_order": "none", "formation_energy_with_spin_orbit_eV_per_atom": -0.398, "band_gap_with_spin_orbit_eV": 0.0, "states_at_fermi_level_with_spin_orbit_per_eV_per_atom": 0.47, "dimensions_of_bonding": 3, "is_polar": false, "nearest_neighbours_Å": {"Mg–Rh": 2.7, "Rh–Bi": 2.72}, "neighbours": {"Mg": "6 Rh (2 at 2.70 and 4 at 2.72 Å), 4 Mg at 3.14 Å and 2 Bi at 3.14 Å", "Rh": "6 Mg (2 at 2.70 and 4 at 2.72 Å), 2 Bi at 2.72 Å and 4 Rh at 3.14 Å [distorted cuboctahedron]", "Bi": "6 Rh at 2.72 Å and 6 Mg at 3.14 Å"}, "lowest_mixture_of_other_formulas": [{"formula": "Mg5Rh6Bi", "space_group": "Cmmm", "share_of_atoms": 0.514, "formation_energy_eV_per_atom": -0.489, "structure_is_from": "Alexandria"}, {"formula": "Mg3Rh4Bi", "space_group": "Im-3m", "share_of_atoms": 0.343, "formation_energy_eV_per_atom": -0.487, "structure_is_from": "our own calculations"}, {"formula": "Mg3Bi2", "space_group": "Ia-3", "share_of_atoms": 0.143, "formation_energy_eV_per_atom": -0.324, "structure_is_from": "the Materials Project"}], "energy_above_that_mixture_meV_per_atom": 41}, "notes_on_the_results": {"notes": ["The relaxed crystal is itself among the listed phases, one from Alexandria.", "No lower state came from starting with parallel spins. The first, coarse run had moments, which died in the relaxation."]}, "run_times": {"relaxation_and_ground_state": ["The learned potential PET-MAD, first guess at the structure, which DFT may not use (7 atoms): 10 s on 4 vCPUs (Intel Xeon).", "r²SCAN single point, 5 runs (7 atoms): from 6 s (80 k-points, spin-polarised) to 10 s (7×7×7 k-mesh, spin-polarised, light settings) on 4 vCPUs (AMD EPYC), summing to 38 s.", "r²SCAN relaxation, 2 runs (7 atoms, 7×7×7 k-mesh, spin-polarised, 4 steps): 10 to 12 s each on 16 vCPUs (AMD EPYC).", "r²SCAN single point with band energies (7 atoms, 392 k-points, bands at 189 k-points): 18 s on 4 vCPUs (AMD EPYC).", "r²SCAN single point with density of states (7 atoms, 175 k-points, 1,400-point k-mesh for the density of states): 12 s on 4 vCPUs (AMD EPYC).", "r²SCAN+SOC single point with density of states (7 atoms, 175 k-points, 1,400-point k-mesh for the density of states): 18 s on 16 vCPUs (AMD EPYC).", "Together these used 16 vCPU-minutes."]}}